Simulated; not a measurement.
{"formula": "TiC5H5Cl3", "space_group": "P2_1/m", "property": "relaxed structure and formation energy", "method": {"name": "r²SCAN+rVV10", "program": "dft", "known_error": "On molecular and organic crystals with hydrogen in our tests, none with a Hubbard U, it put 14 formation energies 0.1 eV per atom below their measured enthalpies, and made volumes 5% too small, on average. Its competing phases and elements may have used any of our builds. Put on one zero, their energies agreed within 0.13 meV per atom in nine of ten, but about one magnetic run in fifty ended in another state."}, "notes": ["The hull is built from a list of measured and predicted phases of these elements, in the same method. Most of those were relaxed by a learned potential and then loosely by DFT, which in a few left the potential's cell as it was.", "In our tests the cohesive energies of 22 transition metals missed by 0.4 eV per atom on average, and a compound carries its elements' errors in proportion.", "The formation energy leaves out zero-point energy, which matters with so much hydrogen.", "The cohesive energy is relative to free atoms, and not to free molecules.", "An organic compound can lie far above the hull and still keep, since its bonds change only over high barriers.", "A label such as C1 counts that element's sites, in the structure's order.", "Our list of phases has no other structure of this formula, so none was compared.", "In a crystal of molecules, the gap in r²SCAN+rVV10 was typically 35 to 45% narrower than by G₀W₀ in our tests."], "values": {"formation_energy_eV_per_atom": -0.575, "energy_above_hull_meV_per_atom": 108, "cohesive_energy_eV_per_atom": 4.79, "band_gap_eV": 2.79, "gap_is_direct": true, "least_direct_gap_eV": 2.79, "density_g_per_cm3": 1.87, "volume_Å3_per_atom": 13.89, "magnetic_order": "none", "dimensions_of_bonding": 0, "is_polar": false, "nearest_neighbours_Å": {"C–H": 1.08, "Ti–Cl": 2.23}, "neighbours": {"Ti": "3 Cl (1 at 2.23 and 2 at 2.24 Å) and 5 C (3 at 2.34 and 2 at 2.35 Å)", "C1, C2 and C3": "1 H at 1.08 Å, 2 C at 1.41 to 1.42 Å (C–C–C 108°) and 1 Ti at 2.34 to 2.35 Å", "H1, H2 and H3": "1 C at 1.08 Å", "Cl1 and Cl2": "1 Ti at 2.23 to 2.24 Å"}, "lowest_mixture_of_other_formulas": [{"formula": "CH4", "space_group": "I-43m", "share_of_atoms": 0.446, "formation_energy_eV_per_atom": -0.258, "structure_is_from": "the Materials Project"}, {"formula": "TiCl3", "space_group": "R-3", "share_of_atoms": 0.286, "formation_energy_eV_per_atom": -1.986, "structure_is_from": "the Materials Project"}, {"formula": "C", "share_of_atoms": 0.268}], "energy_above_that_mixture_meV_per_atom": 108}, "measured": ["Measured at an unlisted temperature: a = 6.589 Å, b = 10.395 Å, c = 6.690 Å and β = 115.96° (Rossini et al., Journal of the American Chemical Society, 2009; COD 4104265). The relaxed volume is 5.6% smaller. In the measured cell, the relaxed fractional coordinates put every atom but H within 0.30 Å of its measured place, and every H within 0.43 Å. A measured place of H is often rough, above all where it was found with X-rays, which hardly see H and put it too near the atom that it is bonded to.", "Measured: formation enthalpy -0.4515 eV/atom (quoted from the NIST WebBook).", "Measured: formation enthalpy -609.9 kJ/mol (quoted from the NIST WebBook).", "Measured: volume 14.71 Å³/atom (296 K, diffraction)."], "structure": {"cell": {"a": 6.52, "b": 10.371, "c": 6.459, "beta": 117.09}, "sites": [["Ti", "2e", 0.02, 0.25, 0.1491], ["C", "2e", 0.6342, 0.25, 0.8658], ["C", "4f", 0.277, 0.682, 0.7655], ["C", "4f", 0.3305, 0.6398, 0.9932], ["H", "2e", 0.594, 0.25, 0.6844], ["H", "4f", 0.2328, 0.6207, 0.6162], ["H", "4f", 0.3339, 0.5408, 0.0471], ["Cl", "2e", 0.0998, 0.25, 0.8481], ["Cl", "4f", 0.222, 0.0817, 0.3607]], "relaxed_in": "r²SCAN+rVV10", "before_relaxation": {"source": "a measured one from the Crystallography Open Database", "space_group": "P2_1/m", "cell": {"a": 6.589, "b": 10.395, "c": 6.69, "beta": 115.96}, "sites": [["Ti", "2e", 0.0348, 0.25, 0.169], ["C", "2e", 0.6618, 0.25, 0.9139], ["C", "4f", 0.2592, 0.6868, 0.752], ["C", "4f", 0.3066, 0.6461, 0.9595], ["H", "2e", 0.6062, 0.25, 0.7519], ["H", "4f", 0.2454, 0.6318, 0.6277], ["H", "4f", 0.336, 0.557, 0.0123], ["Cl", "2e", 0.1117, 0.25, 0.8767], ["Cl", "4f", 0.233, 0.084, 0.3691]]}}, "notes_on_the_results": {"notes": ["DFT reaches this structure both by itself and after a learned potential has taken the relaxation's first steps. No distortion of lower symmetry was looked for, except any that an order of spins or orbitals brings, so the crystal may be unstable against one.", "Its volume ends 6% smaller than in the measured structure from which it began. The calculation leaves out thermal and zero-point expansion.", "The strongest bonds, judged by their lengths, form separate TiC₅H₅Cl₃ groups, and the shortest contact between those is H–H at 2.64 Å. Between atoms other than H it is C–Cl at 3.43 Å.", "The formation energy is relative to ω-Ti (lower in r²SCAN+rVV10 than its usual form), graphite, H₂ molecules and Cl₂ molecules.", "No moments survive from a start with parallel spins.", "The band gap is direct, at a point near k = (0, 0.37, 0.5). The valence bands are as high at the zone-boundary point k = (0, 0, 0.5), to within 0.01 eV. Here k is in the reciprocal axes of the conventional cell."]}, "run_times": {"relaxation_and_ground_state": ["The learned potential PET-MAD, first guess at the structure, which DFT may not use (28 atoms): 19 s on 4 vCPUs (AMD EPYC).", "r²SCAN+rVV10 single point, 2 runs (28 atoms, 24 k-points, spin-polarised): 7 to 10 s each on 16 vCPUs (AMD EPYC).", "r²SCAN+rVV10 relaxation, 5 runs (28 atoms): from 8 s (24 k-points, 2 steps) to 16 s (24 k-points, 9 steps) on 16 vCPUs (AMD EPYC), summing to 61 s.", "r²SCAN+rVV10 single point with band energies, 3 runs (28 atoms, 24 k-points): from 10 s (bands at 42 k-points) to 16 s (bands at 87 k-points) on 16 vCPUs (AMD EPYC), summing to 36 s.", "Together these used 32 vCPU-minutes."]}}